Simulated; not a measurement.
{"formula": "Sr3Nb2O8", "space_group": "R-3m", "property": "Seebeck coefficient against doping and temperature", "of": {"carriers": "electrons"}, "method": {"name": "Boltzmann equation at a constant relaxation time, on r²SCAN's bands with spin–orbit coupling", "program": "The DFT code and BoltzTraP2 26.3.1", "known_error": "In our only tests with gaps over 1 eV in r²SCAN, on three oxides and TiCoSb, whose gaps reach 2.2 eV, it fell short of all 14 measured coefficients, typically by a third."}, "notes": ["BoltzTraP2 interpolated the bands from 117 k-points that symmetry leaves distinct, and misses further points near the edges by about 2 meV.", "Each mass is that of one parabolic band with as many electrons and the same conductivity or Seebeck coefficient.", "The values without an axis are for grains of all orientations side by side.", "While one sign of carrier conducts, the coefficient depends on how the relaxation time changes with energy, and not on its length. The second set of values has scattering in proportion to the density of states, which in doped crystals missed measurements by more, nearly always falling short, and sometimes had the wrong sign.", "Doping only moves the Fermi level in the static crystal's bands, which is crude at 10²¹ per cm³. Phonon drag and polarons are left out, and whether the crystal can be so doped or so heated isn't calculated.", "The remaining notes are on the crystal's structure and ground state.", "In a wide-gap oxide of Ti, V, Nb, Ta, Mo or W, the gap in r²SCAN is typically 0 to 15% below the measured edge of absorption, by our tests."], "caution": "Some of these results are doubtful; see the notes after them.", "structure": {"cell": {"a": 5.927, "c": 20.098}, "sites": [["Sr", "3a", 0, 0, 0], ["Sr", "6c", 0, 0, 0.1945], ["Nb", "6c", 0, 0, 0.404], ["O", "6c", 0, 0, 0.3131], ["O", "18h", 0.1629, 0.8371, 0.1008]], "relaxed_in": "r²SCAN", "starting_structure": "a calculated one from the Alexandria database"}, "values": {"net_doping_per_cm3": [1e+18, 1e+19, 1e+20, 1e+21], "seebeck_coefficient_microvolt_per_K": {"300 K": [-393, -203, -64, -43], "600 K": [-483, -288, -118, -70], "900 K": [-548, -352, -175, -95]}, "seebeck_coefficient_with_scattering_by_density_of_states_microvolt_per_K": {"300 K": [-343, -160, -40, 94], "600 K": [-432, -239, -74, 78], "900 K": [-486, -290, -109, 42]}, "seebeck_coefficient_by_axis_microvolt_per_K": {"a": {"300 K": [-393, -203, -64, -40], "600 K": [-484, -288, -118, -67], "900 K": [-548, -352, -175, -95]}, "c": {"300 K": [-392, -202, -62, -49], "600 K": [-482, -287, -117, -75], "900 K": [-548, -352, -176, -97]}}, "conductivity_over_relaxation_time_1e18_per_ohm_m_s": {"300 K": [0.061, 0.61, 5.8, 27], "600 K": [0.059, 0.58, 5.5, 25], "900 K": [0.051, 0.51, 4.6, 22]}, "conductivity_over_relaxation_time_by_axis_1e18_per_ohm_m_s": {"a": {"300 K": [0.067, 0.67, 6.4, 30], "600 K": [0.065, 0.64, 6.1, 27], "900 K": [0.057, 0.56, 5.0, 24]}, "c": {"300 K": [0.049, 0.49, 4.6, 23], "600 K": [0.047, 0.47, 4.3, 21], "900 K": [0.041, 0.4, 3.6, 18]}}, "fermi_level_above_the_conduction_band_bottom_eV": {"300 K": [-0.05, 0.02, 0.16, 0.48], "600 K": [-0.16, -0.04, 0.15, 0.44], "900 K": [-0.3, -0.12, 0.1, 0.38]}, "conductivity_mass_in_electron_masses": {"300 K": [0.46, 0.46, 0.49, 1.0], "600 K": [0.48, 0.48, 0.51, 1.1], "900 K": [0.55, 0.55, 0.62, 1.3]}, "seebeck_mass_in_electron_masses": {"300 K": [0.46, 0.46, 0.47, 1.4], "600 K": [0.46, 0.46, 0.47, 1.2], "900 K": [0.51, 0.51, 0.55, 1.1]}, "highest_power_factor_over_relaxation_time_1e10_W_per_m_K2_s": {"300 K": 5.0, "600 K": 12, "900 K": 20}, "doping_at_that_power_factor_per_cm3": {"300 K": 1e+21, "600 K": 1e+21, "900 K": 1e+21}, "seebeck_coefficient_at_that_power_factor_microvolt_per_K": {"300 K": -43, "600 K": -70, "900 K": -95}, "with_a_coefficient_of_at_least_100_microvolt_per_K": {"highest_power_factor_over_relaxation_time_1e10_W_per_m_K2_s": {"300 K": 2.8, "600 K": 7.7, "900 K": 18}, "doping_at_that_power_factor_per_cm3": {"300 K": 3e+19, "600 K": 7e+19, "900 K": 7e+20}, "seebeck_coefficient_at_that_power_factor_microvolt_per_K": {"300 K": -129, "600 K": -137, "900 K": -100}}, "gap_of_these_bands_eV": 4.96}, "ground_state": {"method": "r²SCAN", "program": "dft", "energy_above_hull_meV_per_atom": 62, "magnetic_order": "none"}, "notes_on_the_results": {"notes": ["The bands have a gap of 4.96 eV, against a gap of 4.95 eV without spin–orbit coupling.", "Within 0.3 eV of their bottom, the conduction bands have minima at Γ (one valley).", "The highest power factor is sought among the dopings of 10¹⁷ to 10²¹ per cm³ that give the coefficient the carriers' own sign, and leave the Fermi level within 0.5 eV of the gap. At 300, 600 and 900 K it is still rising at one of those limits. At 300, 600 and 900 K its coefficient is under 100 μV/K in size, so the carriers' own conduction of heat would leave a poor thermoelectric."]}, "run_times": {"this_property": ["r²SCAN+SOC single point with band energies, 3 runs (13 atoms, 4×4×4 k-mesh): from 12 s (bands at 18 k-points) to 28 s (bands at 107 k-points) on 16 vCPUs (AMD EPYC), summing to 53 s.", "BoltzTraP2, band interpolation and Boltzmann transport (13 atoms, 16 bands, 117 irreducible k-points): 7 s on 4 vCPUs (AMD EPYC).", "BoltzTraP2, band interpolation and search for valleys (13 atoms, 16 bands, 117 irreducible k-points): 3 s on 4 vCPUs (AMD EPYC).", "Together these used 15 vCPU-minutes."]}}